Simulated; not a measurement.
{"formula": "Ge4TeSe3", "space_group": "Pmn2_1", "property": "point defect", "of": {"defect": "Se vacancy", "site": ["Se", "2a", 0, 0.7632, 0.0276]}, "method": {"name": "r²SCAN+rVV10 supercell at one k-point, searched from several starting structures in PBEsol, corrected for its size, and set against HSE06's band edges", "program": "VASP 6.6.1, with our DFT code for the band edges and the permittivity, and pydefect 0.10.1 for the correction", "known_error": "Seven anion vacancies' levels were 0.6 eV from measured ones on average; formation energies were 0.5 eV off for Schottky and Frenkel pairs, nearly all in halides, and a like calculation of neutral oxygen vacancies was 0.8 eV off."}, "notes": ["The remaining notes are on the crystal's structure and ground state.", "Without spin–orbit coupling, a narrow gap in r²SCAN+rVV10 of a compound of Sb, Te, Hg or Tl can be too wide as well as too narrow."], "caution": "Some of these results are doubtful; see the notes after them.", "structure": {"cell": {"a": 11.43, "b": 5.817, "c": 5.823}, "sites": [["Ge", "2a", 0, 0.2087, 0], ["Ge", "2a", 0, 0.7597, 0.4687], ["Ge", "4b", 0.2452, 0.712, 0.9689], ["Te", "2a", 0, 0.2449, 0.5223], ["Se", "2a", 0, 0.7632, 0.0276], ["Se", "4b", 0.2495, 0.2698, 0.0242]], "relaxed_in": "r²SCAN+rVV10", "starting_structure": "a calculated one from the Alexandria database"}, "values": {"host_band_gap_eV": 0.89, "stable_charges": [2, -2], "further_charges_may_be_stable": true, "transition_levels": [{"charges": "+2/-2", "above_valence_band_eV": 0.1, "below_conduction_band_eV": 0.78}], "formation_energy_with_fermi_level_at_valence_band_top_eV": {"+2": 1.27, "+1": 1.71, "0": 1.52, "-2": 1.69}, "formation_energy_with_fermi_level_in_mid_gap_eV": null, "growth_for_these_energies": {"favours_the_defect": "most", "chemical_potentials_from_elements_at_0_K_eV": {"Se": -0.48}, "in_equilibrium_with": ["the phases into which the crystal would decompose, in its place", "elemental Ge", "solid GeTe from Alexandria"]}, "opposite_growth": {"chemical_potentials_from_elements_at_0_K_eV": {"Se": -0.42}, "in_equilibrium_with": ["the phases into which the crystal would decompose, in its place", "solid GeTe from Alexandria", "solid GeSe₂ from the Materials Project"], "adds_to_formation_energy_eV": 0.06}, "capture_of_a_carrier": {"charge_before": 2, "captures": "electron", "zero_phonon_line_eV": 0.45, "relaxation_energy_eV": 0.18, "mean_phonon_energy_meV": 17, "huang_rhys_factor": 10.7, "classical_barrier_to_nonradiative_capture_eV": 0.1, "emission_peak_if_radiative_eV": 0.27, "emission_width_at_300_K_eV": 0.23}}, "ground_state": {"method": "r²SCAN+rVV10", "program": "our DFT code", "energy_above_hull_meV_per_atom": 69, "magnetic_order": "none"}, "notes_on_the_results": {"notes": ["By its imaginary polar vibration the perfect crystal would distort at 0 K, and these numbers are for the undistorted form.", "Charges from +2 to −4 were calculated, in a supercell of 64 atoms whose images lie 11.6 Å apart. There, at one mean-value k-point, away from Γ, VASP relaxed 24 defect structures with PBEsol, and then, with r²SCAN+rVV10, the best at each charge that the defect held. A relaxation stops, often at its first step in the second functional, once it is predicted to gain under 4 meV more in the first or 8 meV in the second, and that gain is counted. One that runs out of steps may have up to 50 meV left. The size correction (after Kumagai and Oba) uses a static permittivity taken as 55 to over 200 by axis. In our DFT code's perturbation theory with r²SCAN a polar vibration is imaginary, at 63i cm⁻¹, so the crystal has no static permittivity of its own, and that vibration is taken as real and very soft. Of two sites it is on the one that is lowest at a charge of +2, by 0.06 eV in PBEsol. Its other charges were started only there, and on another site its levels may differ.", "Aligned by the mean electrostatic potential, HSE06's valence-band top lies 0.10 eV below r²SCAN+rVV10's, and its conduction-band bottom 0.11 eV above r²SCAN+rVV10's, whose gap is 0.67 eV with the supercell's settings. These values leave out spin–orbit coupling, which narrows the ground state's gap by 0.05 eV. Unless it is said below, a deep level stays put while those edges move, so its depth changes by that edge's shift.", "The level (+2/−2) takes more than one electron at once (negative U), and there the charge +1 lies 0.33 eV higher, 0 lies 0.04 eV higher and −1 lies 0.10 eV higher by a hydrogen-like estimate.", "At a charge of +2, its 4 nearest Ge (at first 2.57 to 2.84 Å away) move by up to 0.5 Å outwards and 0.1 Å inwards. At a charge of −2, one Ge atom nearby moves 3.2 Å, into the empty site, and then has 4 Ge at 2.53 to 2.69 Å. At a charge of −4, one Ge atom nearby moves 2.7 Å, into the empty site, and then has 5 Ge at 2.51 to 3.02 Å.", "These energies put the crystal 69 meV per atom above its competing phases of other formulas, so it is taken as level with them, which narrows the chemical potentials' range or fixes them.", "At a charge of +2 the defect can capture an electron from the conduction-band bottom, which frees 0.45 eV. The atoms then move, by 6.1 amu^½ Å in mass-weighted distance, and give 0.18 eV to phonons, so the emission peaks at 0.27 eV. Of that relaxation, 0.06 eV is the correction for the cell's size, mostly for the ions' polarisation beyond it. The motion and its forces are only those within the cell. By the forces that set off that motion, the phonons' mean energy is 17 meV, and so the Huang–Rhys factor is 11. That makes the band 0.13 eV wide at half its height in the cold, and 0.23 eV at 300 K. The two states' parabolas cross 0.10 eV up, which is the classical barrier to capture without light. Any error in HSE06's gap passes into these energies. This capture is at the level (+2/+1), 0.44 eV above the valence-band top and 0.45 eV below the conduction-band bottom. That isn't among the levels above, since the state at a charge of +1 misses being stable by 0.33 eV where it comes nearest. In that state, with one unpaired electron and 53% of the atoms' spin on two Ge, its 4 nearest Ge (at first 2.57 to 2.84 Å away) move by up to 0.3 Å outwards and 0.1 Å inwards. Stiff modes rule the phonons' mean energy, so the Huang–Rhys factor is a lower bound. In our tests in GaN, this method's emission peaks were 0.15 to 0.9 eV too low.", "That near the valence-band top, and at so high a charge, (+2/−2) may not lie in the gap at all, given the error of the correction for the cell's size. At a charge of −4 the defect has more electrons than its kind usually holds. The extra electrons may be trapped on the host's atoms beside it, and no run shows whether they would be lower if trapped far away.", "A charge more negative than −2 would be unusual for this defect, and isn't counted. Whether a charge more negative than −2 is stable isn't known, since that turns on an energy that this method can't give.", "These numbers aren't settled, and are only for information. With the Fermi level at the valence-band top, the formation energy came out at 2.17 eV at a charge of −3 and 2.56 eV at −4. Counted from the valence-band top, the runs put the level (−2/−4) at 0.44 eV. In mid-gap the formation energy came out at 0.79 eV.", "With the Fermi level less than 0.04 eV below the conduction-band bottom its energy is below zero, so it would form until it had pushed the Fermi level back. No growth is in equilibrium with so unstable a crystal. Its own atoms' chemical potentials are on average 0.07 eV higher than those that are used, and one element's may be several times that, which would shift the formation energies, but not the levels.", "At a charge of −2 and −4 it has in effect become Ge on Se's site beside a vacancy of Ge. No barrier to that change was calculated, so a plain vacancy may persist, with other levels. Only the nearest neighbours are listed, so longer bonds may be left out."]}, "run_times": {"this_property": ["Our DFT code, r²SCAN single point, 2 runs (16 atoms): 22 s (24 k-points) and 40 s (100 k-points) on 4 vCPUs (Intel Xeon 6975P-C).", "Our DFT code, r²SCAN single point with band energies, 6 runs (16 atoms): from 28 s (64 k-points, bands at 30 k-points) to 87 s (64 k-points, bands at 78 k-points) on 4 vCPUs, summing to 5.7 min.", "Our DFT code, HSE06 single point with band energies (16 atoms, 75 k-points, bands at 4 k-points): 3.4 min on 32 vCPUs (AMD EPYC).", "Our DFT code, r²SCAN DFPT Γ-point phonons, permittivity and Born charges with their ground state (16 atoms, 100 k-points, 800-point k-mesh for the density and further k-points of its own for the field's response): 27 min on 16 vCPUs (AMD EPYC).", "pydefect, finite-size charge corrections, 27 runs: 2 to 4 s each on 4 vCPUs, summing to 85 s.", "Its runs, timed or not, include those on the perfect crystal, and any on an element, but not those behind its hull of competing phases."]}}